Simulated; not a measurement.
{"material": "amorphous SiO₂/largely crystalline HfO₂ with an oxide layer of 50% Lu and 50% V", "family": "dipole layers between amorphous silica and largely crystalline hafnia", "design": {"dopant": "V", "codopant": "Lu", "share": 50}, "added_cations_1e14_per_cm2": {"Lu": 3.63, "V": 3.63}, "method": "Learned potentials made this structure. NEP89 quenched the two films, and PET-MAD relaxed them, and then, with every mass set to 25 u, melted the middle of the stack at 5000 K, held it at 3200 K for 4.5 ps, cooled it to 1400 K in 9 ps and then to 100 K, and relaxed it. r²SCAN at 500 eV (PAW, Γ point, dipole correction) then relaxed it for up to 12 steps, towards 0.12 eV/Å. Atoms tagged 0 stayed where the potentials put them, and those tagged 2 moved as one body. The undoped stacks' and crystalline oxides' values were calculated beforehand in the DFT code, with the same PAW files. A threshold shift is the vacuum step of a blank, which is the same stack with a layer of HfO₂, less this stack's.", "check_against_measurements": "This method missed its check: for six elements, differences between mean shifts were 0.32 V off, where 0.25 was allowed and predicting no change gives 0.44. That supports a large change's direction, and not its size. The other quantities are unchecked. No measured shift was compared for Lu. No measured shift was compared for V.", "limits": "There is no silicon channel, gate metal or fixed charge, and the layer was put at the interface by hand. The potentials have no explicit long-range electrostatics. PET-MAD's energies favour large dipoles more than r²SCAN's do, so it probably exaggerates differences between layers. The slab's free faces can set its gap. The melt's height is fixed by an assumed volume for each oxide, which the added thickness mostly repeats.", "note": "This is one small glass. Its step scatters from glass to glass by 0.6 to 1.2 V, depending on the layer, so only the mean of many is a prediction. A state's shares are as the DFT code divides it among the atoms, and another division would give other shares.", "zero_of_the_shifts": "The blank only adds HfO₂ to HfO₂, which should shift nothing, yet its vacuum step lies 0.26 ± 0.05 V from that of the stack with no layer, for an unknown cause. So the zero of these shifts is unsure by about that much, and those from the blank were mostly more negative than the measured ones. This layer's mean shift is negative from the blank and positive from the stack with no layer, so the calculation doesn't show which way it moves a threshold.", "threshold_shift_of_all_cells_V": {"mean": -0.132, "standard_error": 0.076, "cells": 128, "mean_from_the_stack_with_no_layer": 0.132}, "r2SCAN": {"vacuum_step_hafnia_less_silica_eV": -2.249, "slab_gap_eV": 1.868, "highest_filled_state_shares": {"O": 0.92, "Si": 0.03, "Hf": 0.0, "V": 0.01, "Lu": 0.04}, "lowest_empty_state_shares": {"O": 0.25, "Si": 0.0, "Hf": 0.04, "V": 0.71, "Lu": 0.0}, "threshold_shift_V": 0.679, "largest_force_left_eV_per_angstrom": 0.207, "dopants": {"Lu": {"effective_coordination_number": 4.52, "oxygen_bond_angstrom": 2.152, "share_of_its_oxygens_on_Si": 0.41, "share_of_its_oxygens_on_Hf": 0.35}, "V": {"effective_coordination_number": 3.96, "oxygen_bond_angstrom": 1.733, "share_of_its_oxygens_on_Si": 0.18, "share_of_its_oxygens_on_Hf": 0.53}}, "Si_O_Si_bridges": 43, "oxygens_on_one_Si": 10, "O_O_bonds": 0}, "structure_from_the_learned_potentials": {"cell_angstrom": [10.5, 10.5, 30.0], "elements": "O Si Si O O Si Si O O Si O O O O O O Si Si O O O O O Si O O O O O Si O O Si Si Si O O O O O Si O Si O O Si O Si O O O O O O Si Si Si O Si O Si O O O O O Si Si Si O O O O O O O Hf O O Hf Hf O Hf O Hf O O Hf O O O Hf O O Hf O Hf O O Hf O O O O Hf O O O Hf Hf O O O Hf O Hf O Hf O O O Hf O Hf O Hf O O O Hf O O Hf O O Hf O Hf O O O Hf O O O O O O V Lu O O V V O Lu O O O Lu O O O V O O O Lu", "tags": "011101101001001000001100111100000101100011010011010001100011010011011000122121121211212112122221111211222212211222212111211221121211122122112122111111111111111111111111", "positions_angstrom": [[3.617, 1.126, 7.629], [0.951, 0.48, 11.434], [7.611, 0.455, 11.836], [8.254, 1.182, 10.528], [2.63, 7.328, 5.802], [6.68, 4.808, 11.206], [2.808, 2.477, 11.718], [6.095, 4.151, 6.039], [9.164, 8.418, 13.729], [1.507, 3.139, 6.425], [9.418, 0.23, 6.256], [1.98, 8.05, 10.338], [2.141, 4.634, 6.186], [0.182, 6.115, 6.248], [6.123, 3.404, 10.49], [10.441, 2.784, 6.092], [6.279, 2.517, 6.229], [1.749, 6.162, 6.578], [7.219, 9.412, 7.107], [8.988, 1.961, 8.179], [9.521, 5.762, 14.11], [8.243, 0.829, 13.249], [2.459, 2.173, 5.528], [8.832, 9.543, 7.208], [6.398, 4.54, 12.759], [4.408, 8.404, 11.278], [9.481, 7.543, 11.16], [3.584, 8.281, 19.368], [9.32, 8.074, 6.812], [2.61, 7.685, 8.898], [4.846, 8.746, 6.569], [6.202, 2.205, 7.828], [6.778, 5.261, 7.029], [9.223, 8.764, 12.18], [9.443, 6.507, 7.184], [0.351, 0.99, 10.002], [6.036, 0.864, 11.918], [1.699, 2.822, 8.02], [9.465, 6.393, 8.815], [7.808, 2.2, 5.777], [2.827, 8.677, 11.591], [5.809, 6.188, 10.895], [3.26, 8.761, 6.345], [0.08, 5.258, 11.415], [5.09, 1.649, 5.512], [9.194, 1.832, 6.554], [2.997, 1.832, 10.212], [2.635, 7.475, 14.539], [9.324, 9.931, 8.707], [8.167, 5.175, 10.746], [3.969, 6.852, 9.211], [2.619, 8.9, 7.823], [6.53, 4.688, 8.529], [10.388, 9.92, 12.008], [5.265, 1.155, 13.292], [3.077, 2.262, 8.656], [6.088, 8.315, 7.475], [6.265, 6.781, 6.985], [9.481, 6.083, 10.483], [2.459, 8.125, 13.059], [3.602, 1.123, 5.998], [2.404, 10.222, 11.52], [8.343, 5.433, 6.685], [1.749, 6.509, 8.185], [7.806, 9.364, 11.631], [9.93, 1.329, 15.904], [5.746, 3.326, 8.906], [9.354, 0.913, 9.381], [5.133, 7.442, 10.168], [5.972, 8.356, 9.108], [3.092, 10.142, 5.495], [4.138, 3.494, 8.756], [1.206, 2.628, 20.876], [0.173, 7.917, 22.482], [0.221, 9.668, 24.436], [6.526, 0.701, 18.743], [1.587, 9.666, 22.961], [3.033, 4.042, 11.788], [3.586, 0.626, 19.326], [6.836, 2.66, 22.98], [7.47, 9.466, 18.127], [5.425, 0.915, 22.491], [5.113, 2.522, 16.517], [4.185, 5.839, 20.039], [9.428, 4.411, 24.072], [9.302, 2.855, 19.861], [8.28, 9.664, 24.502], [2.567, 2.544, 19.169], [5.522, 3.077, 18.503], [7.947, 4.41, 22.693], [7.294, 4.7, 18.958], [6.836, 6.161, 22.98], [3.023, 9.665, 24.496], [8.282, 6.164, 24.502], [1.587, 2.666, 22.959], [4.035, 2.874, 20.545], [5.31, 7.713, 20.338], [9.306, 9.818, 20.79], [2.884, 6.098, 17.304], [6.839, 9.662, 22.975], [1.01, 7.928, 18.872], [1.138, 9.891, 17.027], [5.466, 2.66, 24.452], [5.42, 4.409, 22.493], [1.586, 6.167, 22.961], [2.702, 7.917, 22.677], [8.642, 8.15, 19.13], [7.95, 7.912, 22.688], [9.426, 7.913, 24.071], [5.537, 4.351, 20.287], [6.567, 6.165, 20.901], [5.422, 7.906, 22.493], [8.281, 2.66, 24.505], [9.428, 0.913, 24.07], [5.467, 6.158, 24.452], [10.219, 8.039, 20.423], [0.17, 4.415, 22.48], [2.15, 9.696, 18.892], [3.118, 2.922, 17.303], [1.05, 1.08, 18.817], [0.223, 2.666, 24.437], [7.581, 2.53, 18.645], [6.68, 2.575, 20.779], [4.169, 4.414, 24.074], [5.465, 9.662, 24.443], [2.462, 6.418, 19.1], [6.212, 9.267, 16.475], [2.704, 0.914, 22.675], [8.988, 0.655, 18.461], [4.169, 7.913, 24.074], [1.231, 6.203, 20.884], [6.026, 9.608, 20.718], [10.245, 0.992, 20.387], [2.7, 4.418, 22.678], [0.222, 6.164, 24.438], [5.275, 1.04, 20.346], [0.175, 0.92, 22.48], [4.17, 0.913, 24.072], [1.521, 4.413, 19.006], [1.329, 9.725, 20.738], [7.953, 0.912, 22.685], [0.09, 4.43, 20.402], [3.024, 2.665, 24.488], [3.024, 6.167, 24.493], [7.306, 2.601, 16.69], [6.435, 7.569, 18.625], [4.969, 10.156, 13.957], [6.006, 1.933, 14.522], [10.119, 0.173, 17.059], [9.702, 7.445, 15.382], [1.24, 4.311, 14.195], [8.556, 6.352, 17.23], [10.395, 4.672, 13.183], [7.942, 6.373, 18.745], [4.434, 3.883, 15.324], [8.26, 2.249, 14.64], [9.38, 3.35, 13.257], [4.282, 0.606, 16.4], [8.983, 9.357, 16.675], [4.402, 4.532, 13.281], [1.36, 1.869, 12.204], [1.242, 7.258, 15.284], [3.557, 8.508, 15.517], [4.791, 9.706, 15.614], [9.346, 6.022, 19.951], [3.457, 6.1, 14.391], [3.934, 2.0, 12.891], [2.54, 4.643, 15.921]]}, "structure_after_r2SCAN": {"cell_angstrom": [10.5, 10.5, 30.0], "elements": "O Si Si O O Si Si O O Si O O O O O O Si Si O O O O O Si O O O O O Si O O Si Si Si O O O O O Si O Si O O Si O Si O O O O O O Si Si Si O Si O Si O O O O O Si Si Si O O O O O O O Hf O O Hf Hf O Hf O Hf O O Hf O O O Hf O O Hf O Hf O O Hf O O O O Hf O O O Hf Hf O O O Hf O Hf O Hf O O O Hf O Hf O Hf O O O Hf O O Hf O O Hf O Hf O O O Hf O O O O O O V Lu O O V V O Lu O O O Lu O O O V O O O Lu", "tags": "011101101001001000001100111100000101100011010011010001100011010011011000122121121211212112122221111211222212211222212111211221121211122122112122111111111111111111111111", "positions_angstrom": [[3.617, 1.126, 7.629], [0.886, 0.575, 11.396], [7.476, 0.569, 11.763], [8.154, 1.186, 10.429], [2.63, 7.328, 5.802], [6.727, 4.805, 11.206], [2.671, 2.602, 11.621], [6.095, 4.151, 6.039], [9.164, 8.401, 13.62], [1.507, 3.139, 6.425], [9.418, 0.23, 6.256], [1.937, 8.052, 10.309], [2.141, 4.634, 6.186], [0.182, 6.115, 6.248], [6.148, 3.429, 10.494], [10.441, 2.784, 6.092], [6.279, 2.517, 6.229], [1.749, 6.162, 6.578], [7.219, 9.412, 7.107], [8.988, 1.961, 8.179], [9.306, 5.655, 14.16], [8.03, 1.164, 13.115], [2.459, 2.173, 5.528], [8.832, 9.543, 7.208], [6.53, 4.412, 12.778], [4.323, 8.385, 11.294], [9.404, 7.755, 11.004], [3.14, 8.522, 18.777], [9.32, 8.074, 6.812], [2.61, 7.685, 8.898], [4.846, 8.746, 6.569], [6.202, 2.205, 7.828], [6.778, 5.261, 7.029], [9.161, 8.894, 12.117], [9.443, 6.507, 7.184], [0.304, 1.052, 9.96], [5.871, 0.868, 11.721], [1.699, 2.822, 8.02], [9.465, 6.393, 8.815], [7.808, 2.2, 5.777], [2.733, 8.752, 11.542], [5.677, 6.137, 11.034], [3.26, 8.761, 6.345], [0.087, 5.52, 11.364], [5.09, 1.649, 5.512], [9.194, 1.832, 6.554], [2.933, 1.856, 10.189], [2.479, 7.585, 14.408], [9.324, 9.931, 8.707], [8.137, 5.361, 10.765], [3.969, 6.852, 9.211], [2.619, 8.9, 7.823], [6.53, 4.688, 8.529], [10.286, 10.078, 12.009], [5.014, 1.136, 13.046], [3.077, 2.262, 8.656], [6.088, 8.315, 7.475], [6.265, 6.781, 6.985], [9.459, 6.257, 10.441], [2.195, 8.299, 12.991], [3.602, 1.123, 5.998], [2.321, 10.288, 11.422], [8.343, 5.433, 6.685], [1.749, 6.509, 8.185], [7.693, 9.468, 11.714], [9.665, 1.736, 15.443], [5.746, 3.326, 8.906], [9.317, 0.915, 9.359], [5.104, 7.453, 10.188], [5.972, 8.356, 9.108], [3.092, 10.142, 5.495], [4.138, 3.494, 8.756], [0.72, 2.848, 20.282], [-0.385, 8.164, 21.899], [-0.337, 9.916, 23.854], [6.134, 0.956, 18.228], [1.029, 9.914, 22.379], [2.927, 4.168, 11.596], [3.072, 0.871, 18.826], [6.278, 2.907, 22.398], [7.284, 9.816, 17.662], [4.867, 1.162, 21.909], [4.771, 2.647, 16.064], [3.653, 6.158, 19.762], [8.87, 4.658, 23.49], [8.823, 3.13, 19.385], [7.722, 9.911, 23.919], [2.082, 2.771, 18.604], [5.066, 3.197, 18.049], [7.389, 4.657, 22.111], [6.749, 4.915, 18.445], [6.278, 6.408, 22.397], [2.465, 9.912, 23.913], [7.724, 6.411, 23.919], [1.029, 2.913, 22.376], [3.506, 3.163, 19.962], [4.849, 7.981, 19.77], [8.782, 10.046, 20.054], [3.014, 6.106, 17.034], [6.281, 9.909, 22.393], [0.574, 8.113, 18.206], [0.912, 10.214, 16.39], [4.908, 2.907, 23.87], [4.862, 4.657, 21.911], [1.028, 6.414, 22.379], [2.144, 8.164, 22.095], [8.206, 8.285, 18.564], [7.392, 8.159, 22.106], [8.868, 8.16, 23.489], [5.011, 4.614, 19.737], [6.1, 6.422, 20.33], [4.864, 8.153, 21.91], [7.723, 2.907, 23.923], [8.87, 1.161, 23.488], [4.909, 6.406, 23.87], [9.793, 8.231, 19.799], [-0.388, 4.662, 21.898], [1.735, 9.905, 18.277], [2.743, 3.052, 16.77], [0.533, 1.287, 18.175], [-0.335, 2.913, 23.855], [7.159, 2.809, 18.144], [6.166, 2.863, 20.273], [3.611, 4.661, 23.491], [4.907, 9.91, 23.86], [2.086, 6.63, 18.568], [6.013, 9.531, 16.076], [2.146, 1.162, 22.093], [8.564, 1.061, 17.875], [3.611, 8.16, 23.491], [0.733, 6.469, 20.304], [5.547, 9.877, 20.181], [9.744, 1.228, 19.782], [2.142, 4.666, 22.095], [-0.336, 6.411, 23.856], [4.812, 1.319, 19.741], [-0.383, 1.167, 21.897], [3.612, 1.16, 23.49], [1.045, 4.662, 18.392], [0.809, 9.936, 20.117], [7.395, 1.16, 22.103], [-0.388, 4.678, 19.816], [2.466, 2.912, 23.906], [2.466, 6.414, 23.91], [6.935, 3.032, 16.216], [5.977, 7.752, 18.09], [4.587, 10.146, 13.638], [5.718, 1.853, 14.321], [9.902, 0.573, 16.536], [9.573, 7.459, 15.303], [1.159, 4.36, 13.845], [8.058, 6.483, 16.726], [10.26, 4.793, 13.01], [7.392, 6.579, 18.221], [4.238, 4.046, 14.866], [7.74, 2.917, 14.102], [9.357, 3.439, 12.769], [3.918, 0.709, 16.084], [8.802, 9.655, 16.299], [4.355, 4.873, 12.907], [1.258, 1.973, 12.142], [1.153, 7.088, 15.167], [3.312, 8.594, 15.442], [4.506, 9.838, 15.337], [8.851, 6.206, 19.405], [3.4, 6.315, 14.098], [3.777, 2.086, 12.715], [2.357, 4.833, 15.541]]}, "run_times": ["melt and quench of 2 cells with the learned potential PET-MAD, 64 runs (168 atoms): 2,407 to 5,410 s each on 4 vCPUs (AMD EPYC, Intel Xeon).", "r²SCAN relaxation, 128 runs (168 atoms): 108 to 1,601 s each on 16 vCPUs (AMD EPYC, Intel Xeon).", "HSE06 single point, 4 runs (168 atoms): 664 to 1,218 s each on 16 vCPUs (AMD EPYC, Intel Xeon)."]}